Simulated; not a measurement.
{"step": "SiHCl* → SiH* + Cl*", "face": "Co(0001)", "about": "Part of a network of reactions for the thermal atomic layer deposition of Co on itself. The slab was cut from the crystal at rev-vdW-DF2's lattice (a = 2.478, c = 4.003 Å), and is 6.0 Å thick, with its lowest 50% of atoms held. It's a magnet in rev-vdW-DF2, with up to 1.7 μB on an atom, and the learned potentials that proposed its structures take no spin. In rev-vdW-DF2's tests of this slab with Cl, CO and an adatom, a finer k-mesh than the energies' moved an energy of adsorption by up to 0.02 eV (1.2%), a wider cell (where the site was the same) by 0.01 eV (0.7%), and more held layers by 0.02 eV (0.9%), where the percentages are of those energies' mean size. r²SCAN+rVV10 makes the clean slab a stronger magnet than rev-vdW-DF2 does (1.80 μB an atom against 1.67), and can stand apart on it: counted from CH₄ and H₂, it puts a C atom 0.67 eV higher, against at most 0.13 on the pure metals without spin.", "method": "Plane-wave PAW DFT in our DFT code. rev-vdW-DF2 made the structures and vibrations, from starts that learned potentials proposed, and r²SCAN+rVV10, optB88-vdW and RPBE are single points on those structures. optB88-vdW is close kin to rev-vdW-DF2, so their agreement shows little, and RPBE has no dispersion, so it binds large fragments too weakly. A star marks what is adsorbed. Each fragment is alone in its cell on a clean face, where a film that grows is crowded and rough. Energies are electronic, with no zero-point energy unless they say so. The slab is Co64, with its lowest 32 atoms held, in a cell of 0.85 nm² by 22.5 Å, with a dipole correction. Its k-mesh is 2×2 shifted for structures and 3×3 shifted for energies, which are extrapolated from a Gaussian smearing of 0.2 eV. Each energy had a search for lower electronic states. rev-vdW-DF2's also tested for a magnet, and the other methods have spin only where it found one. Wavenumbers are with the slab held still, so by the reduced mass the stretch of a bond to one of its atoms is too low, by up to about half where that atom is much the lighter. Reactants and products are each at their lowest found, and apart, from runs that aren't among those timed here. Atoms count as bonded within 1.22 times the sum of their covalent radii plus 0.1 Å, and hollows of different stacking aren't told apart.", "search": "The learned potential PET-MAD began 18 scans and 40 guesses with the bonds half made, and refined the lowest, which it also tried at 24 other places. Another learned potential climbed from 32 copies of the lowest tops. DFT tried 2 of the lowest paths, and a lower one may exist. Moves between sites and conformers are taken to be faster than the step. One calculator jumped between all these structures, which is the likely cause of any warning on its trajectory's energy.", "known_errors": ["Against 15 barriers of small molecules on Ru, Rh, Ir and NiAl, derived from measurements (three are those of functionals that match molecular beams, one of them RPBE), the mean absolute error was 0.41 eV (46% of the mean size) in rev-vdW-DF2, 0.50 (55%) in r²SCAN+rVV10, 0.35 (39%) in optB88-vdW and 0.16 (18%) in RPBE. On average rev-vdW-DF2 put the 7 from the gas 0.56 eV (77%) too low, the 5 splittings on the surface 0.29 eV (31%) too low and the 3 recombinations 0.28 eV (22%) too high. In rev-vdW-DF2, 29 differences between them of over 0.2 eV (0.87 on average) were 58% off, and 86% had the right sign. So rev-vdW-DF2 missed our pass mark (0.2 eV and 25%, with differences under 50% off and 85% right in sign). RPBE met it. Trends between faces are barely tested. No measured case had a halogen, a precursor or a large ligand, or was on Mo or a silicide.", "A random 162 steps were searched again on PET-MAD alone, about three times as hard and from another seed. In rev-vdW-DF2 its top was over 0.1 eV lower (about 14% of a typical barrier) in 24, and that much higher in 11. Only 10 of the lower ones were converged saddles that lead to the products, and those were at most 0.5 eV lower.", "As a test of the program alone, VASP made r²SCAN+rVV10 single points on the same structures for 1099 steps of smaller fragments without spin. Its barriers differed from our DFT code's by a mean 0.004 eV (0.6% of their mean size), and by at most 0.03."], "outcome": "The top is a saddle that was converged on DFT's forces, with a negative curvature along its mode. DFT relaxations from its two sides gave the structures before and after it. Those could stop at 0.05 eV/Å, so either may be a shelf and no true minimum.", "top_above_the_reactants_eV": {"rev-vdW-DF2": 0.06, "r²SCAN+rVV10": 0.03, "optB88-vdW": 0.08, "RPBE": 0.14, "range": "0.11 eV, of values near zero (0.05 eV without RPBE)"}, "reaction_energy_eV": {"rev-vdW-DF2": -0.56, "r²SCAN+rVV10": -0.58, "optB88-vdW": -0.52, "RPBE": -0.38, "range": "0.20 eV, 39% of their mean size (0.06 eV without RPBE)", "signs": "agree"}, "rates": {"about": "By transition-state theory, at kT/h over the highest in free energy of the top and the two sides, with no tunnelling, diffusion or count of equivalent paths. Where two fragments meet, a constant is per site, and is to be multiplied by both coverages. The adsorbate's atoms vibrate harmonically on a rigid slab, with imaginary modes and those under 50 cm⁻¹ raised to that, which understates the entropy of what is loosely bound.", "°C": [200, 300, 400], "forward": {"rev-vdW-DF2_zero_point_change_to_the_top_eV": -0.01, "rev-vdW-DF2_prefactor_over_the_top_at_300_°C_per_s": "2.0e+12", "log10_rate_constant_per_s": {"rev-vdW-DF2": [11.8, 11.9, 11.9], "r²SCAN+rVV10": [12.1, 12.1, 12.2], "optB88-vdW": [11.6, 11.7, 11.8], "RPBE": [10.9, 11.2, 11.4], "range": [1.2, 0.9, 0.8], "range_without_RPBE": [0.5, 0.4, 0.4]}}, "backward": {"rev-vdW-DF2_zero_point_change_to_the_top_eV": 0.0, "rev-vdW-DF2_prefactor_over_the_top_at_300_°C_per_s": "7.7e+12", "log10_rate_constant_per_s": {"rev-vdW-DF2": [6.2, 7.4, 8.2], "r²SCAN+rVV10": [6.4, 7.5, 8.3], "optB88-vdW": [6.5, 7.6, 8.4], "RPBE": [7.4, 8.4, 9.1], "range": [1.2, 1.0, 0.9], "range_without_RPBE": [0.3, 0.2, 0.2]}}}, "in_rev-vdW-DF2": {"apart": {"SiHCl*": "Si to 3 Co; Cl to 1 Co", "Cl*": "Cl to 3 Co", "SiH*": "Si to 3 Co"}, "along_the_path": {"before": {"eV_against_the_top_on_the_structures_mesh": -0.05, "parting_Si1–Cl3_Å": 2.21, "bonded": "Si to 3 Co; Cl to 1 Co"}, "top": {"eV_against_the_top_on_the_structures_mesh": 0.0, "parting_Si1–Cl3_Å": 2.44, "bonded": "Si to 3 Co; Cl to 1 Co"}, "after": {"eV_against_the_top_on_the_structures_mesh": -0.62, "parting_Si1–Cl3_Å": 4.34, "bonded": "Si to 3 Co; Cl to 3 Co"}}, "at_the_top": {"bonds_to_the_slab_Å": {"Si1–Co(s)": [2.21, 2.22, 2.43], "Cl3–Co(s)": [2.36]}, "own_bonds_Å": {"Si1–H2": 1.5, "Si1–Cl3": 2.44}, "bader_charge_e": -0.01, "bader_charges_e": {"Si1": 1.17, "H2": -0.6, "Cl3": -0.58}, "work_function_eV": {"clean": 5.21, "with_it": 5.07}, "d_band_centre_of_the_bonded_atoms_when_clean_eV": -1.39, "moment_of_the_cell_μB": {"clean": 106.89, "with_it": 105.58}, "largest_move_of_a_slab_atom_Å": 0.06, "wavenumbers_cm-1": "91i 22 128 188 227 350 387 656 2119", "structure_Å": "Si1 0.00 0.00 1.75; H2 -0.31 -0.16 3.20; Cl3 2.11 1.08 2.32; Co(s) 0.25 -1.33 0.00; Co(s) -1.04 0.91 0.01; Co(s) 1.49 0.89 0.05"}}, "run_times": ["a search for a fragment's poses with the learned potential PET-MAD (67 atoms): 275 s on 16 vCPUs (Intel Xeon).", "a search for a step's saddles with the learned potential PET-MAD (67 atoms): 796 s on 16 vCPUs (AMD EPYC).", "rev-vdW-DF2 search for a saddle and its ends in our DFT code, with the learned potential PET-MAD choosing the steps, 2 runs (67 atoms): 825 to 906 s each on 16 vCPUs (AMD EPYC).", "rev-vdW-DF2 relaxation of a slab in our DFT code (64 atoms): 82 s on 16 vCPUs (Intel Xeon).", "rev-vdW-DF2 single point on a slab in our DFT code, with a search for lower electronic states, 3 runs (64 to 67 atoms): 138 to 294 s each on 16 vCPUs (Intel Xeon).", "r²SCAN+rVV10 single point on a slab in our DFT code, with a search for lower electronic states, 2 runs (64 to 67 atoms): 241 to 552 s each on 16 vCPUs (AMD EPYC, Intel Xeon).", "optB88-vdW single point on a slab in our DFT code, with a search for lower electronic states, 2 runs (64 to 67 atoms): 277 to 580 s each on 16 vCPUs (Intel Xeon).", "RPBE single point on a slab in our DFT code, with a search for lower electronic states, 2 runs (64 to 67 atoms): 124 to 283 s each on 16 vCPUs (AMD EPYC, Intel Xeon).", "searches for saddles and their ends with a learned potential, and not DFT (67 atoms): 15 s on one shared H100.", "rev-vdW-DF2 force constants of an adsorbate by finite differences in our DFT code (67 atoms): 274 s on 16 vCPUs (AMD EPYC)."]}